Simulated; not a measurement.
{"formula": "AuI5", "space_group": "C2/c", "property": "electric field gradients and quadrupole couplings", "method": {"name": "r²SCAN+rVV10", "program": "dft", "known_error": "These runs use's own PAW data, which differ from the ground state's."}, "notes": ["The gradients are for atoms at rest. Vzz is the tensor's principal value of largest size. A coupling is the size of eQVzz/h, for the isotope's tabulated quadrupole moment Q (Stone, IAEA, INDC(NDS)-0833, 2021). A site's number counts its element's sites in the structure's order.", "Spin–orbit coupling is left out, which can move the gradients at and beside Au and I. In our tests it moved some heavy elements' by next to nothing, and Bi's in Bi₂Se₃ by over half.", "The remaining notes are on the crystal's structure and ground state.", "With spin–orbit coupling a gap in r²SCAN+rVV10 is usually too narrow, so it needn't be nearer the real one than the gap without."], "caution": "Some of these results are doubtful; see the notes after them.", "values": {"sites": {"Au": {"Vzz_1e21_V_per_m2": -9.8, "asymmetry": 0.99, "isotope": "197Au", "quadrupole_coupling_size_MHz": 130, "highest_NQR_line_MHz": 74.6}, "I1": {"Vzz_1e21_V_per_m2": 147, "asymmetry": 0.04, "isotope": "127I", "quadrupole_coupling_size_MHz": 2440, "highest_NQR_line_MHz": 732}, "I2": {"Vzz_1e21_V_per_m2": 88.3, "asymmetry": 0.18, "isotope": "127I", "quadrupole_coupling_size_MHz": 1469, "highest_NQR_line_MHz": 438}, "I3": {"Vzz_1e21_V_per_m2": -75.0, "asymmetry": 0.81, "isotope": "127I", "quadrupole_coupling_size_MHz": 1248, "highest_NQR_line_MHz": 341}}}, "structure": {"cell": {"a": 17.053, "b": 4.39, "c": 13.135, "beta": 108.17}, "sites": [["Au", "4c", 0.25, 0.25, 0], ["I", "4e", 0, -0.0024, 0.25], ["I", "8f", 0.1111, 0.38, 0.0408], ["I", "8f", 0.1797, 0.0324, 0.3151]], "relaxed_in": "r²SCAN+rVV10", "starting_structure": "a guess, made by putting other elements into another crystal's structure, and relaxing or resizing it with learned potentials"}, "ground_state": {"method": "r²SCAN+rVV10", "program": "dft", "energy_above_hull_meV_per_atom": null, "magnetic_order": "none"}, "notes_on_the_results": {"notes": ["By Löwdin's projections in the DFT code, Au's d orbitals hold 9.53 electrons, and dxy + dx²−y² − (dxz + dyz)/2 − dz² is +0.20, with z along the axis of Vzz. These counts move charge from anions to cations, so they compare only between sites with like neighbours, and to about 0.03 electron. A positive imbalance makes Vzz more positive, but uneven p orbitals, which aren't counted, often outweigh it.", "The gradient at Au is less sure than the known error says. Those of linear gold(I) were 11 to 38% too small, and those of square-planar gold(III) up to 1.9 mm/s off, most of all where the measured one is near zero.", "Where the asymmetry is near 1, Vzz's sign and axis say little.", "The remaining notes are on the crystal's structure and ground state.", "Learned potentials relaxed some other structures of this formula and put them higher, and DFT didn't calculate them, so one may still be lower.", "In our tests on compounds of Rh, Ir, Pd, Pt or Au with oxygen or a halogen, so narrow a gap in r²SCAN+rVV10 was typically 45 to 65% narrower than HSE06's, which may itself be too wide.", "We don't give the energy above the hull, which is in doubt."]}, "run_times": {"this_property": ["r²SCAN+rVV10 single point with electric field gradients (12 atoms, 96 k-points): 56 s on 4 vCPUs (Intel Xeon).", "r²SCAN+rVV10 single point (12 atoms, 96 k-points): 38 s on 16 vCPUs (Intel Xeon).", "Together these used 14 vCPU-minutes."]}}